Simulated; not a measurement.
{"formula": "RbF", "space_group": "Fm-3m", "property": "the electronic and static permittivities, Born charges and optical vibrations at Γ", "method": {"name": "the dielectric response, starting from the crystal as relaxed in LDA", "program": "our DFT code", "run_in": "LDA", "as_run": ["Our DFT code calculated the response to a field and the vibrations at Γ by perturbation theory in LDA, for the relaxed crystal."], "by_quantity": ["birefringence: LDA, of the electrons alone, at long wavelengths; in size", "refractive index: LDA, of the electrons alone, at long wavelengths"], "in_general": "Perturbation theory gives the electronic permittivity and, except in most magnets, the Born charges. Where it can't take the ground state's functional, another stands in. Harmonic vibrations give the ions' part. Against measurements, r²SCAN's electronic permittivity was typically 5% off (HSE06's 2%), at worst 31% high or 66% low, and the top frequency 3%. Across 120 crystals, r²SCAN's static permittivity was typically 4% off below 20, and 21% above. Our DFT code gives the electrons' response and force constants. A repeat uses VASP. Our own scripts take slopes where runs give only forces or Berry phases, impose symmetry and sum rules, find the modes, and apply Gonze and Lee's formulas."}, "notes": ["Our DFT code calculated the response to a field and the vibrations at Γ by perturbation theory in LDA, for the relaxed crystal."], "values": {"electronic_permittivity": 2.23, "static_permittivity": 6.2, "refractive_index": 1.494, "birefringence": 0, "lowest_optical_vibration_at_Γ_in_cm⁻¹": 172, "highest_vibration_at_Γ_without_the_longitudinal_shift_in_cm⁻¹": 172, "highest_vibration_at_Γ_with_the_longitudinal_shift_in_cm⁻¹": 286}, "structure": {"cell": {"a": 5.464}, "sites": [["Rb", "4a", 0, 0, 0], ["F", "4b", 0.5, 0.5, 0.5]], "relaxed_in": "LDA", "starting_structure": "a measured one from the Crystallography Open Database"}, "notes_on_the_results": {"notes": ["Electronic permittivity ε∞, with the ions held: 2.23. Well below the gap and above the vibrations, the mean gives a refractive index of 1.494.", "Born charges in e, as means over directions: Rb +1.22, F −1.22.", "Static permittivity, with the ions free and the cell held: 6.16. The ions' part comes from the vibration at 172 cm⁻¹, whose kinetic energy is 82% F and 18% Rb.", "Optical vibrations at Γ, without the longitudinal shift, in cm⁻¹: 172* (×3). Those marked * are infrared-active. With the field that a long polar wave brings, the highest frequency in any direction is 286 cm⁻¹."]}, "run_times": {"this_calculation": ["Our DFT code, LDA DFPT Γ-point phonons, permittivity and Born charges with their ground state (2 atoms, 6×6×6 k-mesh): 2 s on 4 vCPUs (Intel Xeon)."]}}